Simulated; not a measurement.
{"formula": "SrCu2BS4", "space_group": "I-42m", "property": "Bader charges", "method": {"name": "r²SCAN, with Bader's analysis of the density", "program": "our DFT code", "known_error": "In our tests on over 100 crystals, our DFT code's and VASP's mean charges of an element differed by 0.01 e in the median, and by about 0.3 e at most, in perchlorates, where our DFT code's match a calculation with all the electrons."}, "notes": ["A Bader charge is not an oxidation state: in a salt it's usually smaller, and in an alloy it also counts how the atoms share the space.", "Our own script averages the atoms' charges, and gives any maximum of the density on a bond between two like atoms of a non-metal or metalloid to those atoms.", "Electrons between the atoms, as in an electride, count as an atom's unless the density has a maximum there."], "caution": "The crystal's structure or ground state is in some doubt; see the notes after the results.", "values": {"mean_charges_e": {"Sr": 1.52, "Cu": 0.58, "B": 1.66, "S": -1.08}, "mean_basin_volumes_Å3": {"Sr": 17.1, "Cu": 13.8, "B": 3.6, "S": 22.9}}, "structure": {"cell": {"a": 6.08, "c": 7.583}, "sites": [["Sr", "2a", 0, 0, 0], ["Cu", "4d", 0, 0.5, 0.25], ["B", "2b", 0, 0, 0.5], ["S", "8i", 0.1835, 0.1835, 0.3545]], "relaxed_in": "r²SCAN", "starting_structure": "a calculated one from the Alexandria database"}, "ground_state": {"method": "r²SCAN", "program": "our DFT code", "energy_above_hull_meV_per_atom": 25, "magnetic_order": "ferromagnetic", "kind_of_order_is_decided_in_this_method": false}, "notes_on_the_results": {"notes": ["The remaining notes are on the crystal's structure and ground state.", "DFT often gives a metal weak moments that the real one lacks, so this one's may not be real."]}, "run_times": {"this_property": ["Our DFT code, r²SCAN single point with Bader charges (8 atoms, 9×9×9 k-mesh, spin-polarised): 2.0 min on 4 vCPUs (AMD EPYC)."]}}